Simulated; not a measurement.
{"material": "amorphous SiO₂/largely crystalline HfO₂ with an oxide layer of 75% Ta and 25% Mo", "family": "dipole layers between amorphous silica and largely crystalline hafnia", "design": {"dopant": "Mo", "codopant": "Ta", "share": 75}, "added_cations_1e14_per_cm2": {"Mo": 1.81, "Ta": 5.44}, "method": "Learned potentials made this structure. NEP89 quenched the two films, and PET-MAD relaxed them, and then, with every mass set to 25 u, melted the middle of the stack at 5000 K, held it at 3200 K for 4.5 ps, cooled it to 1400 K in 9 ps and then to 100 K, and relaxed it. r²SCAN at 500 eV (PAW, Γ point, dipole correction) then relaxed it for up to 12 steps, towards 0.12 eV/Å. Atoms tagged 0 stayed where the potentials put them, and those tagged 2 moved as one body. The undoped stacks' and crystalline oxides' values were calculated beforehand in the DFT code, with the same PAW files. A threshold shift is the vacuum step of a blank, which is the same stack with a layer of HfO₂, less this stack's.", "check_against_measurements": "This method missed its check: for six elements, differences between mean shifts were 0.32 V off, where 0.25 was allowed and predicting no change gives 0.44. That supports a large change's direction, and not its size. The other quantities are unchecked. No measured shift was compared for Mo.", "limits": "There is no silicon channel, gate metal or fixed charge, and the layer was put at the interface by hand. The potentials have no explicit long-range electrostatics. PET-MAD's energies favour large dipoles more than r²SCAN's do, so it probably exaggerates differences between layers. The slab's free faces can set its gap. The melt's height is fixed by an assumed volume for each oxide, which the added thickness mostly repeats.", "note": "This is one small glass. Its step scatters from glass to glass by 0.6 to 1.2 V, depending on the layer, so only the mean of many is a prediction. A state's shares are as the DFT code divides it among the atoms, and another division would give other shares.", "zero_of_the_shifts": "The blank only adds HfO₂ to HfO₂, which should shift nothing, yet its vacuum step lies 0.26 ± 0.05 V from that of the stack with no layer, for an unknown cause. So the zero of these shifts is unsure by about that much, and those from the blank were mostly more negative than the measured ones.", "threshold_shift_of_all_cells_V": {"mean": -0.332, "standard_error": 0.071, "cells": 123, "mean_from_the_stack_with_no_layer": -0.061}, "r2SCAN": {"vacuum_step_hafnia_less_silica_eV": -0.815, "slab_gap_eV": 2.773, "highest_filled_state_shares": {"O": 0.93, "Si": 0.07, "Hf": 0.0, "Ta": 0.0, "Mo": 0.0}, "lowest_empty_state_shares": {"O": 0.38, "Si": 0.0, "Hf": 0.05, "Ta": 0.06, "Mo": 0.51}, "threshold_shift_V": -0.069, "largest_force_left_eV_per_angstrom": 0.116, "dopants": {"Mo": {"effective_coordination_number": 4.12, "oxygen_bond_angstrom": 1.791, "share_of_its_oxygens_on_Si": 0.0, "share_of_its_oxygens_on_Hf": 0.56}, "Ta": {"effective_coordination_number": 4.75, "oxygen_bond_angstrom": 1.918, "share_of_its_oxygens_on_Si": 0.15, "share_of_its_oxygens_on_Hf": 0.62}}, "Si_O_Si_bridges": 45, "oxygens_on_one_Si": 5, "O_O_bonds": 0}, "structure_from_the_learned_potentials": {"cell_angstrom": [10.5, 10.5, 30.0], "elements": "O Si O O O O Si O O O Si O O Si O O Si Si Si O O Si O O O Si Si O Si O O O Si O O Si Si O O Si O Si O Si O O O O Si Si O O Si O O Si O O Si O O O O O O O Si O O O Si O O O Hf O O O O O Hf O O Hf O O Hf O O O Hf O O O Hf O O O Hf O Hf O O O O O O O O O O O Hf O O Hf Hf Hf O O Hf O O Hf Hf Hf Hf Hf Hf Hf O O O Hf Hf Hf O O O O O O Hf O O O O O O O O Ta Ta Ta Ta O Ta O O Ta O O Mo O O O O O O O O O Mo", "tags": "01001000101100110111010010110011010010011000100000010010000101110110111111221222111211221221211221211122211212222211212222212122211111112111121211111111111111111111111111111", "positions_angstrom": [[7.891, 5.193, 6.371], [9.331, 1.792, 10.431], [6.822, 0.282, 8.101], [1.609, 0.13, 8.051], [1.868, 1.527, 10.337], [0.536, 1.276, 5.93], [8.693, 3.921, 7.035], [8.406, 7.182, 8.072], [6.758, 6.625, 17.571], [0.491, 7.145, 7.964], [8.91, 4.645, 10.155], [7.806, 1.76, 9.908], [2.058, 3.404, 5.421], [9.74, 7.282, 9.011], [9.688, 6.078, 10.14], [7.069, 8.922, 9.954], [4.563, 2.6, 8.31], [1.99, 8.901, 13.005], [4.031, 4.214, 12.9], [7.411, 4.826, 10.737], [5.439, 8.671, 7.804], [9.798, 9.375, 11.352], [3.94, 5.146, 5.282], [1.858, 6.798, 5.692], [2.778, 6.602, 10.265], [4.308, 0.776, 5.981], [6.076, 5.697, 10.952], [0.619, 8.987, 12.176], [6.03, 9.64, 8.954], [7.02, 7.79, 5.898], [5.882, 9.554, 12.242], [4.028, 0.972, 11.853], [7.302, 1.797, 8.367], [9.87, 8.677, 9.868], [4.41, 7.724, 5.536], [0.564, 7.515, 6.368], [6.995, 8.574, 11.544], [9.622, 7.086, 5.74], [4.414, 2.258, 5.232], [3.212, 2.102, 11.046], [9.64, 0.518, 11.381], [1.221, 1.483, 8.854], [6.127, 2.892, 8.407], [3.434, 6.524, 6.018], [3.066, 5.157, 13.769], [3.928, 3.719, 7.355], [5.436, 10.142, 5.624], [4.317, 1.161, 7.572], [8.194, 6.815, 6.492], [3.628, 3.622, 5.766], [8.135, 2.38, 7.083], [4.977, 4.948, 11.828], [0.884, 2.815, 6.35], [3.536, 6.479, 7.628], [10.136, 1.495, 9.064], [1.424, 10.497, 6.429], [8.848, 4.271, 8.596], [2.868, 0.084, 5.693], [5.616, 8.594, 6.187], [9.592, 3.345, 10.922], [0.703, 9.109, 6.111], [6.495, 7.058, 11.713], [2.982, 3.259, 12.119], [4.749, 9.973, 9.911], [10.112, 3.799, 6.262], [4.023, 2.716, 9.798], [3.823, 6.387, 9.187], [1.507, 2.741, 7.866], [5.369, 6.026, 9.492], [8.475, 8.807, 12.127], [4.46, 9.959, 11.527], [3.275, 8.974, 12.0], [5.065, 3.47, 13.9], [4.756, 8.808, 19.155], [10.085, 0.62, 23.238], [8.338, 10.004, 22.952], [10.141, 0.936, 21.123], [6.586, 9.682, 24.763], [8.336, 7.28, 22.759], [8.333, 2.03, 22.752], [2.474, 2.175, 17.68], [4.451, 5.544, 15.906], [1.32, 6.18, 19.035], [4.835, 8.534, 24.34], [10.155, 6.197, 21.168], [9.125, 8.407, 18.705], [1.334, 8.536, 24.344], [1.334, 4.758, 22.954], [8.196, 0.238, 19.67], [4.834, 10.005, 22.949], [8.334, 3.281, 24.338], [6.574, 3.333, 20.216], [8.335, 4.755, 22.952], [3.193, 0.843, 21.118], [8.579, 7.269, 20.53], [3.086, 1.989, 24.708], [3.089, 7.24, 24.716], [2.905, 3.501, 21.034], [6.585, 5.869, 23.243], [9.807, 0.135, 17.552], [10.195, 10.108, 19.56], [6.747, 8.573, 20.591], [4.832, 4.757, 22.953], [6.582, 7.241, 24.711], [6.584, 1.989, 24.706], [6.239, 3.975, 17.278], [3.111, 8.571, 20.98], [4.831, 7.282, 22.756], [3.038, 6.138, 21.099], [4.832, 2.031, 22.752], [10.081, 1.988, 24.711], [1.334, 10.006, 22.951], [3.084, 0.62, 23.237], [1.331, 7.284, 22.762], [4.778, 5.799, 19.236], [8.296, 2.154, 20.562], [8.336, 8.534, 24.342], [2.944, 4.836, 19.517], [3.083, 9.682, 24.764], [1.331, 2.033, 22.754], [4.833, 3.281, 24.338], [10.086, 9.68, 24.767], [10.082, 7.238, 24.72], [1.297, 7.504, 20.685], [10.084, 5.871, 23.246], [1.072, 2.514, 20.721], [1.333, 3.284, 24.34], [6.586, 0.618, 23.236], [3.083, 5.872, 23.245], [3.097, 10.016, 19.56], [10.063, 8.683, 21.011], [3.946, 3.158, 18.84], [6.389, 0.919, 21.105], [6.699, 4.972, 18.993], [4.867, 7.377, 20.608], [4.702, 2.25, 20.609], [6.584, 4.43, 24.766], [6.74, 6.108, 20.898], [8.668, 2.352, 18.486], [4.845, 0.79, 19.177], [6.224, 1.49, 15.59], [10.084, 4.429, 24.768], [6.456, 9.984, 15.692], [3.083, 4.43, 24.768], [0.896, 2.009, 16.467], [8.73, 1.74, 15.575], [1.421, 1.096, 19.258], [2.121, 10.101, 14.104], [1.376, 3.664, 18.727], [0.83, 8.974, 16.165], [4.516, 9.895, 15.302], [5.442, 3.134, 15.736], [6.386, 10.086, 19.466], [9.614, 8.772, 16.797], [10.379, 5.446, 17.813], [6.143, 7.866, 15.126], [2.678, 6.277, 15.248], [2.023, 7.561, 13.955], [8.749, 5.606, 18.999], [2.749, 9.54, 15.842], [8.384, 9.233, 15.506], [9.749, 6.815, 16.741], [6.142, 6.312, 15.937], [9.848, 3.404, 20.732], [1.375, 8.972, 19.193], [3.244, 7.783, 16.331], [7.049, 5.163, 15.036], [3.737, 2.683, 16.202], [6.673, 9.893, 17.599], [9.737, 3.998, 16.868], [1.49, 5.474, 16.365], [2.873, 0.129, 17.397], [9.627, 2.059, 16.953]]}, "structure_after_r2SCAN": {"cell_angstrom": [10.5, 10.5, 30.0], "elements": "O Si O O O O Si O O O Si O O Si O O Si Si Si O O Si O O O Si Si O Si O O O Si O O Si Si O O Si O Si O Si O O O O Si Si O O Si O O Si O O Si O O O O O O O Si O O O Si O O O Hf O O O O O Hf O O Hf O O Hf O O O Hf O O O Hf O O O Hf O Hf O O O O O O O O O O O Hf O O Hf Hf Hf O O Hf O O Hf Hf Hf Hf Hf Hf Hf O O O Hf Hf Hf O O O O O O Hf O O O O O O O O Ta Ta Ta Ta O Ta O O Ta O O Mo O O O O O O O O O Mo", "tags": "01001000101100110111010010110011010010011000100000010010000101110110111111221222111211221221211221211122211212222211212222212122211111112111121211111111111111111111111111111", "positions_angstrom": [[7.891, 5.193, 6.371], [9.319, 1.817, 10.436], [6.822, 0.282, 8.101], [1.609, 0.13, 8.051], [1.881, 1.532, 10.335], [0.536, 1.276, 5.93], [8.693, 3.921, 7.035], [8.406, 7.182, 8.072], [6.734, 6.835, 17.474], [0.491, 7.145, 7.964], [8.889, 4.666, 10.151], [7.799, 1.774, 9.905], [2.058, 3.404, 5.421], [9.74, 7.282, 9.011], [9.687, 6.087, 10.141], [7.062, 8.919, 9.957], [4.563, 2.6, 8.31], [2.001, 9.035, 12.953], [3.967, 4.329, 12.845], [7.386, 4.878, 10.711], [5.439, 8.671, 7.804], [9.793, 9.397, 11.324], [3.94, 5.146, 5.282], [1.858, 6.798, 5.692], [2.746, 6.599, 10.257], [4.308, 0.776, 5.981], [6.06, 5.765, 10.935], [0.643, 9.045, 12.107], [6.03, 9.64, 8.954], [7.02, 7.79, 5.898], [5.916, 9.629, 12.234], [4.07, 1.053, 11.85], [7.302, 1.797, 8.367], [9.852, 8.693, 9.843], [4.41, 7.724, 5.536], [0.564, 7.515, 6.368], [7.001, 8.604, 11.552], [9.622, 7.086, 5.74], [4.414, 2.258, 5.232], [3.207, 2.15, 11.044], [9.613, 0.533, 11.374], [1.221, 1.483, 8.854], [6.127, 2.892, 8.407], [3.434, 6.524, 6.018], [3.007, 5.293, 13.696], [3.928, 3.719, 7.355], [5.436, 10.142, 5.624], [4.317, 1.161, 7.572], [8.194, 6.815, 6.492], [3.628, 3.622, 5.766], [8.135, 2.38, 7.083], [4.916, 5.021, 11.749], [0.884, 2.815, 6.35], [3.536, 6.479, 7.628], [10.137, 1.516, 9.076], [1.424, 10.497, 6.429], [8.848, 4.271, 8.596], [2.868, 0.084, 5.693], [5.616, 8.594, 6.187], [9.557, 3.368, 10.932], [0.703, 9.109, 6.111], [6.475, 7.1, 11.745], [2.942, 3.322, 12.093], [4.768, 10.027, 9.906], [10.112, 3.799, 6.262], [4.014, 2.749, 9.79], [3.804, 6.418, 9.188], [1.507, 2.741, 7.866], [5.37, 6.136, 9.482], [8.492, 8.806, 12.119], [4.495, 10.039, 11.521], [3.302, 9.059, 11.971], [5.038, 3.628, 13.835], [4.702, 9.025, 19.049], [10.029, 0.864, 23.124], [8.282, 10.247, 22.837], [10.098, 1.164, 20.999], [6.53, 9.925, 24.649], [8.28, 7.524, 22.645], [8.277, 2.274, 22.638], [2.412, 2.375, 17.566], [4.45, 5.687, 15.8], [1.255, 6.397, 18.95], [4.779, 8.778, 24.226], [10.096, 6.436, 21.058], [9.085, 8.612, 18.58], [1.278, 8.78, 24.23], [1.278, 5.001, 22.84], [8.147, 0.448, 19.567], [4.778, 10.248, 22.834], [8.278, 3.525, 24.224], [6.52, 3.553, 20.103], [8.279, 4.999, 22.837], [3.129, 1.084, 20.997], [8.525, 7.501, 20.431], [3.03, 2.232, 24.593], [3.033, 7.484, 24.602], [2.861, 3.741, 20.928], [6.529, 6.113, 23.128], [9.766, 0.35, 17.411], [10.14, 10.336, 19.44], [6.691, 8.796, 20.479], [4.776, 5.0, 22.838], [6.526, 7.485, 24.597], [6.528, 2.233, 24.591], [6.186, 4.187, 17.188], [3.061, 8.806, 20.874], [4.775, 7.525, 22.642], [2.985, 6.373, 20.98], [4.776, 2.274, 22.637], [10.025, 2.231, 24.596], [1.278, 10.249, 22.837], [3.028, 0.864, 23.122], [1.275, 7.527, 22.647], [4.727, 6.013, 19.131], [8.247, 2.372, 20.444], [8.28, 8.777, 24.228], [2.889, 5.06, 19.407], [3.027, 9.926, 24.65], [1.275, 2.276, 22.64], [4.777, 3.525, 24.223], [10.03, 9.924, 24.653], [10.026, 7.482, 24.606], [1.24, 7.73, 20.577], [10.028, 6.115, 23.131], [1.026, 2.737, 20.61], [1.277, 3.527, 24.226], [6.53, 0.862, 23.122], [3.027, 6.115, 23.13], [3.043, 10.231, 19.453], [9.998, 8.92, 20.89], [3.877, 3.37, 18.728], [6.329, 1.14, 20.985], [6.648, 5.197, 18.9], [4.808, 7.599, 20.494], [4.645, 2.478, 20.491], [6.528, 4.673, 24.651], [6.682, 6.336, 20.786], [8.611, 2.547, 18.368], [4.79, 1.009, 19.056], [6.186, 1.651, 15.531], [10.028, 4.672, 24.653], [6.433, 10.148, 15.583], [3.027, 4.673, 24.653], [0.85, 2.255, 16.343], [8.682, 2.012, 15.443], [1.38, 1.313, 19.133], [2.096, 10.267, 14.012], [1.316, 3.881, 18.625], [0.814, 9.138, 16.116], [4.498, 10.031, 15.201], [5.408, 3.299, 15.666], [6.326, 10.306, 19.352], [9.578, 8.943, 16.689], [10.325, 5.641, 17.732], [6.16, 8.018, 15.011], [2.676, 6.414, 15.204], [2.044, 7.736, 13.944], [8.702, 5.821, 18.902], [2.736, 9.678, 15.749], [8.363, 9.433, 15.394], [9.697, 6.99, 16.612], [6.144, 6.471, 15.839], [9.796, 3.62, 20.619], [1.318, 9.192, 19.096], [3.246, 7.932, 16.29], [7.08, 5.336, 14.956], [3.699, 2.847, 16.1], [6.636, 10.072, 17.487], [9.694, 4.198, 16.795], [1.482, 5.64, 16.329], [2.825, 0.313, 17.271], [9.579, 2.25, 16.838]]}, "run_times": ["melt and quench of 2 cells with the learned potential PET-MAD, 64 runs (173 atoms): 2,261 to 5,002 s each on 4 vCPUs (AMD EPYC, Intel Xeon).", "r²SCAN relaxation, 128 runs (173 atoms): 143 to 1,154 s each on 16 vCPUs (AMD EPYC, Intel Xeon).", "HSE06 single point, 4 runs (173 atoms): 465 to 1,065 s each on 16 vCPUs (AMD EPYC, Intel Xeon)."]}